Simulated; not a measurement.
{"formula": "Y5CS5", "space_group": "C2/m", "property": "optical response and colour of a metal", "method": {"name": "r²SCAN", "program": "dft", "known_error": "In our tests on 21 metals, its reflectance near 633 nm missed the measured one by 4 percentage points in the median, but by 19 to 28 in copper, TiN and AuAl₂, and in an earlier test by 38 in VN."}, "notes": ["The spectrum is that of independent particles, without local fields or spin–orbit coupling. The free electrons' damping isn't calculated, but taken as 0.1 eV. The transitions between bands are smeared by 0.1 eV, and their lifetimes, which would smooth peaks and dips, are left out.", "A reflectance is a flat surface's at normal incidence, and the colour is that of its mirror reflection in daylight. They and ε are means over polarisations. The film is free-standing and has that mean ε, and the sunlight is AM1.5G. The sphere is far smaller than the wavelength, and a value for a range is a mean over photon energy. The dip is the lowest clear local minimum from 390 to 750 nm, and its place is only rough.", "The lowest plasmon is taken as the first energy at which ε₁ rises through zero with an ε₂ under 2, or under 5 if that zero is sharp. The strongest peak of energy loss can lie far higher."], "structure": {"cell": {"a": 12.296, "b": 5.447, "c": 7.667, "beta": 108.57}, "sites": [["Y", "2a", 0, 0, 0], ["Y", "4i", 0.3452, 0, 0.6857], ["Y", "4i", 0.351, 0, 0.1612], ["C", "2b", 0, 0.5, 0], ["S", "2d", 0, 0.5, 0.5], ["S", "4i", 0.1692, 0, 0.8371], ["S", "4i", 0.1758, 0, 0.3306]], "relaxed_in": "r²SCAN", "starting_structure": "a calculated one from the Alexandria database"}, "values": {"unscreened_plasma_energy_of_free_electrons_eV": 2.97, "least_unscreened_plasma_energy_over_polarisations_eV": 2.65, "polarisation_of_plasmon_and_onset": "in the direction in which the crystal conducts best", "lowest_plasmon_eV": 1.26, "interband_onset_eV": null, "width_of_clear_window_above_plasmon_eV": 0.55, "reflectance_percent": {"450 nm": 18, "550 nm": 22, "633 nm": 21, "650 nm": 20}, "permittivity_at_633_nm": {"ε1": 6.3, "ε2": 2.4}, "dip_in_reflectance": {"wavelength_nm": 460, "reflectance_percent": 18}, "interband_ε2": {"0.5 eV": 1.5, "0.75 eV": 1.7, "1 eV": 1.2, "1.25 eV": 1.2, "1.5 eV": 1.2, "2 eV": 2.6, "3 eV": 2.2, "5 eV": 6.1}, "colour_CIELAB": {"L*": 54, "a*": -4, "b*": 7, "C*": 8}, "sunlight_absorbed_by_an_opaque_piece_percent": 72, "daylight_through_a_10_nm_film_percent": 67, "width_of_hyperbolic_range_eV": 0.01, "absorption_of_a_small_sphere_in_water_um2_per_um3": {"400 to 700 nm": 8.3, "700 to 1350 nm": 13}, "mean_interband_ε2_from_800_to_2500_nm": 1.3}, "ground_state": {"method": "r²SCAN", "program": "dft", "energy_above_hull_meV_per_atom": 19, "magnetic_order": "none"}, "notes_on_the_results": {"notes": ["The free electrons' plasma energy is 2.97 eV (3.3 along b, 2.9 at 48° from a and 2.7 at 29° from c). The plasmon is given for light polarised in the direction in which the crystal conducts best. With the transitions between bands, the lowest plasmon lies at 1.26 eV, where that polarisation's ε₁ rises through zero and ε₂, with the free electrons' part, is 0.60.", "Up to 8 eV, the mean ε₂ of the transitions between bands has local peaks of 4.0 at 2.4 eV and 8.1 at 6.5 eV. For light polarised in the direction in which the crystal conducts best, the ε₂ of the transitions between bands is already over 1 at 0.3 eV, the lowest energy that is looked at, so no onset is given. But it falls under 1 higher up. Counting only energies below 5 eV, it stays there longest from 0.53 eV, and that stretch ends at 1.82 eV. It stays under 1 from the plasmon up to 1.82 eV, which is a clear window of 0.55 eV.", "Between 0.5 and 5 eV, a small sphere of it in water absorbs with its most prominent peak at 1.04 eV, where its cross-section for each volume is 50 μm² per μm³ and ε is −3.7 + 1.0i for the polarisation that absorbs most. The sphere's plasmon needs ε₁ near −3.5 and a small ε₂.", "From 7.50 eV to 7.93 eV, ε₁ is negative for one polarisation and positive for another, and that is the widest of several such stretches. But to count as hyperbolic it has to be larger in size than ε₂ in both, and no such range is 0.05 eV wide. Within that stretch it comes nearest at 7.74 eV, where ε is −0.59 + 6.6i at 30° from a and 0.64 + 7.0i at 49° from c.", "The remaining notes are on the crystal's structure and ground state.", "The ground state's Fermi level lies about 0.8 eV above a gap of about 0.7 eV, with 1 electron between them for every 11 atoms."]}, "run_times": {"this_property": ["r²SCAN single point with independent-particle optics (11 atoms, 240 k-points, 120-point k-mesh for the optics, 141 bands, k·p interpolation between the k-points): 38 s on 16 vCPUs (AMD EPYC)."]}}